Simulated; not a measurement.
{"formula": "Zr2VB6", "space_group": "P6/mmm", "property": "electric field gradients and quadrupole couplings", "method": {"name": "r²SCAN", "program": "dft", "known_error": "In our tests on 74 crystals, none a known magnet or with a U, 83 quadrupole couplings lay typically 10% from the measured ones, but small ones can be far off, and in four salts with nearly degenerate d orbitals Fe's Mössbauer splittings were mostly 1.6 to 3 times too large."}, "notes": ["The gradients are for atoms at rest. Vzz is the tensor's principal value of largest size. A coupling is the size of eQVzz/h, for the isotope's tabulated quadrupole moment Q (Stone, IAEA, INDC(NDS)-0833, 2021).", "The gradients are those of the magnetic state, whose order, uneven filling of the orbitals or slight distortion can give a site a gradient or an asymmetry that the structure's symmetry forbids. Where it makes a site's atoms differ, the largest is given. An NQR line leaves out the hyperfine field of that order, which would split it.", "The remaining notes are on the crystal's structure and ground state.", "r²SCAN can give a metal moments that are too large, or that the real one lacks, and can choose the wrong order."], "caution": "Some of these results are doubtful; see the notes after them.", "structure": {"cell": {"a": 5.369, "c": 3.457}, "sites": [["Zr", "2c", "1/3", "2/3", 0], ["V", "1a", 0, 0, 0], ["B", "6k", 0.3262, 0, 0.5]], "relaxed_in": "r²SCAN", "starting_structure": "a guess, made by putting other elements into a known structure and scaling its cell"}, "values": {"sites": {"Zr": {"Vzz_1e21_V_per_m2": 3.86, "asymmetry": 0.01, "isotope": "91Zr", "quadrupole_coupling_size_MHz": 16.4, "highest_NQR_line_MHz": 4.93}, "V": {"Vzz_1e21_V_per_m2": -0.71, "asymmetry": 0.02, "isotope": "51V", "quadrupole_coupling_size_MHz": 0.896, "highest_NQR_line_MHz": 0.192}, "B": {"Vzz_1e21_V_per_m2": -0.52, "asymmetry": 0.22, "Vzz_axis": "at right angles to c", "isotope": "11B", "quadrupole_coupling_size_MHz": 0.506, "highest_NQR_line_MHz": 0.255}}}, "ground_state": {"method": "r²SCAN", "program": "dft", "energy_above_hull_meV_per_atom": 71, "magnetic_order": "antiferromagnetic"}, "notes_on_the_results": {"notes": ["By Löwdin's projections, B's p orbital along the axis of Vzz holds 0.88 electrons, and the two across it 0.87 each on average. These counts move charge from anions to cations, so they compare only between sites with like neighbours, and to about 0.03 electron. In our tests an imbalance of under 0.2 electron followed the gradient poorly.", "At Zr and V, a coarser mesh of k-points may change the gradient by up to a quarter, or by 0.04 × 10²¹ V/m² where it is small."]}, "run_times": {"this_property": ["r²SCAN single point with electric field gradients, 2 runs (36 atoms, spin-polarised): 33 s (168 k-points) and 48 s (280 k-points) on 16 vCPUs (AMD EPYC).", "r²SCAN single point (36 atoms, 504 k-points, spin-polarised): 1.7 min on 16 vCPUs (AMD EPYC).", "Together these used 48 vCPU-minutes."]}}